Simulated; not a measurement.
{"formula": "Ba2ZnWO6", "space_group": "Fm-3m", "property": "relaxed structure and ground state", "method": {"name": "LDA", "program": "dft", "in_general": "The crystal is relaxed with density functional theory in a plane-wave PAW code, using LDA, the local density approximation, with spin. DFT starts from a learned potential's guess (PET-MAD or PET-OMat) where that lies near the starting structure, and from the starting structure too where the guess goes far. A few collinear magnetic orders are tried wherever a moment survives, and the relaxation keeps the starting symmetry unless such an order lowers it. All this is at 0 K, for perfectly ordered crystals, without zero-point energy, spin–orbit coupling, a Hubbard U or long-range dispersion forces.", "caveats": ["Its PAW files were made for PBE, and in tests two programs' LDA formation energies typically differed by 0.01 eV per atom, and by 0.02 in oxides."]}, "structure": {"cell": {"a": 7.996}, "sites": [["Ba", "8c", 0.25, 0.25, 0.25], ["Zn", "4a", 0, 0, 0], ["W", "4b", 0.5, 0.5, 0.5], ["O", "24e", 0.2607, 0, 0]], "relaxed_in": "LDA", "starting_structure": "a calculated one from the Materials Project", "before_relaxation": {"space_group": "Fm-3m", "cell": {"a": 8.261}, "sites": [["Ba", "8c", 0.25, 0.25, 0.25], ["Zn", "4a", 0, 0, 0], ["W", "4b", 0.5, 0.5, 0.5], ["O", "24e", 0.2623, 0, 0]]}}, "values": {"volume_Å3_per_atom": 12.78, "density_g_per_cm3": 8.05, "formation_energy_eV_per_atom": -2.813, "band_gap_eV": 2.91, "least_direct_gap_eV": 3.18, "magnetic_order": "none"}, "notes_on_the_results": {"notes": ["Relaxed Ba₂ZnWO₆: space group Fm-3m, 10 atoms in the primitive cell, 12.78 Å³ per atom, 8.05 g/cm³", "Neighbours: Ba has 12 O at 2.83 Å [BaO₁₂ cuboctahedron]. Zn has 6 O at 2.08 Å [ZnO₆ octahedron]. W has 6 O at 1.91 Å [WO₆ octahedron]. O has 1 W at 1.91 Å, 1 Zn at 2.08 Å (W–O–Zn 180°) and 4 Ba at 2.83 Å. The shortest Ba–Zn distance is 3.46 Å, Ba–W 3.46 Å, Ba–Ba 4.00 Å and Zn–W 4.00 Å.", "Formation energy: −2.813 eV per atom, from bcc Ba (space group Im-3m), hcp Zn (space group P6_3/mmc), bcc W (space group Im-3m) and O₂ molecules.", "Magnetism: no moments survive from a start with parallel spins.", "Band gap (LDA): 2.91 eV, indirect, from a point near k = (0.47, 0.47, 0.23) to X. The least direct gap is 3.18 eV, at X. Here k is in the reciprocal axes of the conventional cell."]}, "run_times": {"this_calculation": ["LDA single point, 2 runs (10 atoms): 3 s (7×7×7 k-mesh) and 10 s (4×4×4 k-mesh, spin-polarised) on 4 vCPUs (Intel Xeon).", "LDA relaxation (10 atoms, 4×4×4 k-mesh, 5 steps): 16 s on 4 vCPUs (Intel Xeon).", "LDA single point with band energies, 3 runs (10 atoms, 4×4×4 k-mesh): from 2 s (bands at 20 k-points) to 6 s (bands at 34 k-points) on 4 vCPUs, summing to 11 s.", "Together these used 2.7 vCPU-minutes."]}}